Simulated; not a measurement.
{"formula": "Cs2Ba3Cu2Sb2S10", "space_group": "C2/m", "property": "point defect", "of": {"defect": "As on S's site", "site": ["S", "8j", 0.063, 0.1448, 0.7359]}, "method": {"name": "r²SCAN+rVV10 supercell at one k-point, searched from several starting structures in PBEsol, corrected for its size, and set against HSE06's band edges", "program": "VASP 6.6.1, with our DFT code for the band edges and the permittivity, and pydefect 0.10.1 for the correction", "known_error": "Twenty-four acceptors' levels were 0.26 eV from measured ones on average, and mostly too deep; formation energies were 0.5 eV off for Schottky and Frenkel pairs, nearly all in halides, and a like calculation of neutral oxygen vacancies was 0.8 eV off."}, "notes": ["Charges from +1 to −3 were calculated, in a supercell of 57 atoms whose images lie 9.9 Å apart. There, at one mean-value k-point, away from Γ, VASP relaxed 21 defect structures with PBEsol, and then, with r²SCAN+rVV10, the best at each charge that the defect held. A relaxation stops, often at its first step in the second functional, once it is predicted to gain under 4 meV more in the first or 8 meV in the second, and that gain is counted. One that runs out of steps may have up to 50 meV left. The size correction (after Kumagai and Oba) uses a static permittivity of 10.0 to 14.6 by axis. Of three sites it is on the one that is lowest at a charge of −1, by 0.20 and 0.88 eV in PBEsol. Its other charges were started only there, and on another site its levels may differ.", "Each charge's spin was chosen at a k-point that splits degenerate levels, and in PBEsol unless another came close there, so a higher one may be the true one. Only the nearest neighbours are listed, so longer bonds may be left out. HSE06 often makes so wide a gap too narrow, by a few tenths of an eV or, in the widest, by over 2 eV, so levels may lie further from one edge or both than is given, and one just inside the true gap may be missed. The edges' error also passes into the formation energies of charged states, and of those with a shallow or localised carrier.", "The remaining notes are on the crystal's structure and ground state.", "r²SCAN+rVV10 puts Cu's and Ag's filled d levels too high, so such a compound's gap is typically 0.6 to 1.1 eV too narrow, and can close."], "caution": "Some of these results are doubtful; see the notes after them.", "values": {"host_band_gap_eV": 2.41, "stable_charges": [1, 0, -1], "further_charges_may_be_stable": true, "transition_levels": [{"charges": "+1/0", "above_valence_band_eV": 0.61, "below_conduction_band_eV": 1.8}, {"charges": "0/-1", "above_valence_band_eV": 1.29, "below_conduction_band_eV": 1.12}], "formation_energy_with_fermi_level_at_valence_band_top_eV": {"+1": 0.47, "0": 1.08, "-1": 2.37}, "formation_energy_with_fermi_level_in_mid_gap_eV": 1.08, "growth_for_these_energies": {"favours_the_defect": "most", "chemical_potentials_from_elements_at_0_K_eV": {"As": -0.27, "S": -0.56}, "in_equilibrium_with": ["solid BaS from the Materials Project", "solid Cs₃SbS₄ from the Materials Project", "solid Ba₈Sb₆S₁₇ from the Materials Project", "solid CsCu₂S₂ (structure by analogy)", "solid CsBaAsS₄"]}, "unpaired_electrons": {"+1": 2, "0": 1, "-1": 0}, "capture_of_a_carrier": {"charge_before": -1, "captures": "hole", "zero_phonon_line_eV": 1.29, "relaxation_energy_eV": 0.4, "mean_phonon_energy_meV": 22, "huang_rhys_factor": 18.0, "classical_barrier_to_nonradiative_capture_eV": 0.49, "emission_peak_if_radiative_eV": 0.89, "emission_width_at_300_K_eV": 0.35}}, "structure": {"cell": {"a": 16.109, "b": 7.41, "c": 9.362, "beta": 116.67}, "sites": [["Cs", "4i", 0.2888, 0, 0.0665], ["Ba", "2a", 0, 0, 0], ["Ba", "4i", 0.1655, 0, 0.5117], ["Cu", "4h", 0, 0.2923, 0.5], ["Sb", "4i", 0.4336, 0, 0.7772], ["S", "4i", 0.3844, 0, 0.4906], ["S", "8j", 0.063, 0.1448, 0.7359], ["S", "8j", 0.1677, 0.2554, 0.2267]], "relaxed_in": "r²SCAN+rVV10", "starting_structure": "a calculated one from the Open Quantum Materials Database"}, "ground_state": {"method": "r²SCAN+rVV10", "program": "our DFT code", "energy_above_hull_meV_per_atom": 0, "magnetic_order": "none"}, "notes_on_the_results": {"notes": ["Aligned by the mean electrostatic potential, HSE06's valence-band top lies 0.61 eV below r²SCAN+rVV10's, and its conduction-band bottom 0.24 eV above r²SCAN+rVV10's, whose gap is 1.57 eV with the supercell's settings. These values leave out spin–orbit coupling, which hardly changes the ground state's gap. Unless it is said below, a deep level stays put while those edges move, so its depth changes by that edge's shift.", "At a charge of −1, it has 1 S at 2.33 Å and 1 Cu at 2.37 Å, where S had 1 S at 2.15 Å and 1 Cu at 2.26 Å. At a charge of 0, with one unpaired electron and 44% of the atoms' spin on one As, it has 1 S at 2.25 Å and 1 Cu at 2.31 Å, where S had 1 S at 2.15 Å and 1 Cu at 2.26 Å. At a charge of +1, with two unpaired electrons and 64% of the atoms' spin on one As, one Cu and one S, it has 1 S at 2.19 Å and 1 Cu at 2.35 Å, where S had 1 S at 2.15 Å and 1 Cu at 2.26 Å. At a charge of −3, it has 1 S at 2.33 Å and 1 Cu at 2.36 Å, where S had 1 S at 2.15 Å and 1 Cu at 2.26 Å.", "At a charge of −1 the defect can capture a hole from the valence-band top, which frees 1.29 eV. The atoms then move, by 3.5 amu^½ Å in mass-weighted distance, and give 0.40 eV to phonons, so the emission peaks at 0.89 eV. Of that relaxation, 0.15 eV is the correction for the cell's size, mostly for the ions' polarisation beyond it. The motion and its forces are only those within the cell. By the forces that set off that motion, the phonons' mean energy is 22 meV, and so the Huang–Rhys factor is 18. That makes the band 0.22 eV wide at half its height in the cold, and 0.35 eV at 300 K. The two states' parabolas cross 0.49 eV up, which is the classical barrier to capture without light. Any error in HSE06's gap passes into these energies. Stiff modes rule the phonons' mean energy, so the Huang–Rhys factor is a lower bound. The hole is taken from its band's edge, though by this method it first traps itself in this crystal, by perhaps 0.16 eV, which would lower the zero-phonon line by as much. In our tests in GaN, this method's emission peaks were 0.15 to 0.9 eV too low.", "Not every starting structure settled in the search for a distortion that traps a hole at a charge of −3, so a lower state at a charge of −2 may have been missed.", "These further numbers aren't settled. At a charge of −2 the search for a trapped hole found one that is bound by 1.29 eV, but its level reached the gap's other edge, where this method can't follow it. The distortion that traps the hole costs 0.29 eV, so that its light would peak at 0.83 eV.", "At a charge of −3, but for the move of the conduction-band bottom to HSE06's, electrons are bound hardly more deeply than in the perfect crystal, if at all, and may lie on the host. So that charge isn't counted. Whether a charge more negative than −1 is stable isn't known, since that turns on an energy that this method can't give.", "These numbers aren't settled, and are only for information. With the Fermi level at the valence-band top, the formation energy came out at 4.05 eV at a charge of −2 and 5.71 eV at −3. Counted from the valence-band top, the runs put the level (−1/−3) at 1.67 eV.", "With the Fermi level less than 0.04 eV below the conduction-band bottom its energy is below zero, so it would form until it had pushed the Fermi level back."]}, "run_times": {"this_property": ["Our DFT code, r²SCAN single point (19 atoms, 3×3×3 k-mesh): 12 s on 4 vCPUs (AMD EPYC).", "Our DFT code, r²SCAN single point (19 atoms, 100 k-points): 11 s on 16 vCPUs (AMD EPYC).", "Our DFT code, r²SCAN single point with band energies, 3 runs (19 atoms, 3×3×3 k-mesh): from 11 s (bands at 17 k-points) to 16 s (bands at 68 k-points) on 16 vCPUs (AMD EPYC), summing to 41 s.", "Our DFT code, HSE06 single point with band energies (19 atoms, 3×3×3 k-mesh, bands at 3 k-points): 3.1 min on 16 vCPUs (AMD EPYC).", "Our DFT code, r²SCAN single point with band energies (19 atoms, 36 k-points, bands at 4 k-points): 32 s on 4 vCPUs (Intel Xeon).", "Our DFT code, r²SCAN DFPT Γ-point phonons, permittivity and Born charges with their ground state (19 atoms, 36 k-points, further k-points of its own for the field's response): 64 s on 16 vCPUs (AMD EPYC).", "pydefect, finite-size charge corrections, 42 runs: 2 to 4 s each on 4 vCPUs (AMD EPYC), summing to 1.7 min.", "Its runs, timed or not, include those on the perfect crystal, and any on an element, but not those behind its hull of competing phases."]}}